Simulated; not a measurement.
{"formula": "AgCoPdO4", "space_group": "Imma", "property": "band gap", "method": {"name": "HSE06, without phonons or spin–orbit coupling, but for the values that name the coupling", "program": "dft", "known_error": "In our tests on eight compounds of Cr, Fe, Co or Ni without moments, HSE06's gap was always wider than the measured one, by 0.5 to 2.3 eV, about as much as it lay above plain r²SCAN's."}, "notes": ["If this gap lies between the filled and the empty d levels of Co, HSE06 may overstate it, since in pyrite it sets such levels over 1 eV farther apart than GW does (Zhang and Jiang, 2021, Front. Chem. 9, 747972).", "HSE06's band edges were sought on its k-mesh, at points where the ground state's bands lie at or near their edges, and where its own levels pointed to a narrower gap. So a place that symmetry doesn't fix is usually taken from those bands, and is only rough.", "Coordinates of k are in the reciprocal axes of the conventional cell."], "structure": {"cell": {"a": 5.812, "b": 6.328, "c": 8.557}, "sites": [["Ag", "4e", 0, 0.25, 0.6513], ["Co", "4c", 0.25, 0.25, 0.25], ["Pd", "4a", 0, 0, 0], ["O", "8h", 0, 0.0536, 0.2347], ["O", "8i", 0.2202, 0.25, 0.0252]], "relaxed_in": "r²SCAN+U (U = 2.3 eV on Co)", "starting_structure": "a calculated one from the Alexandria database"}, "values": {"band_gap_eV": 1.44, "gap_type": "indirect", "valence_top_at": "Γ", "conduction_bottom_at": "zone-boundary point k = (0, 0, 1)", "least_direct_gap_eV": 1.75, "least_direct_gap_at": "near k = (0.37, 0.33, 0)", "band_gap_with_spin_orbit_eV": 1.44}, "ground_state": {"method": "r²SCAN+U", "program": "dft", "energy_above_hull_meV_per_atom": 37, "band_gap_eV": 0.69, "magnetic_order": "none"}, "notes_on_the_results": {"notes": ["Spin–orbit coupling doesn't change the gap in r²SCAN on this structure, and so is taken not to change HSE06's."]}, "run_times": {"this_property": ["HSE06 single point with band energies (14 atoms, 5×5×5 k-mesh, bands at 10 k-points): 35 s on 16 vCPUs (AMD EPYC).", "r²SCAN single point, 2 runs (14 atoms): 7 s (4×4×4 k-mesh) and 16 s (288 k-points) on 4 vCPUs (AMD EPYC).", "r²SCAN single point with band energies (14 atoms, 144 k-points, bands at 154 k-points): 10 s on 16 vCPUs (AMD EPYC).", "r²SCAN single point with band energies, 2 runs (14 atoms, 144 k-points): 10 s (bands at 11 k-points) and 15 s (bands at 35 k-points) on 4 vCPUs (AMD EPYC).", "r²SCAN+SOC single point with band energies (14 atoms, 5×5×5 k-mesh, with a search for the band edges over many further k-points): 14 s on 16 vCPUs (AMD EPYC).", "Together these used 19 vCPU-minutes.", "Of these, the runs added for a hybrid functional (methods run: HSE06) used 9.3 vCPU-minutes.", "Of these, the runs added for a study of the band edges with spin–orbit coupling (methods run: r²SCAN, r²SCAN+SOC) used 9.6 vCPU-minutes.", "A calculation may also rest on runs that weren't added for it."]}}